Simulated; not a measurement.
{"formula": "Zr4Fe4Si7", "space_group": "I4/mmm", "property": "magnetic moments under pressure", "method": {"name": "r²SCAN, from cells of slightly less and more volume with the shape and atoms relaxed, at 0 K", "program": "dft", "known_error": "In our tests of r²SCAN on three strongly magnetic metals, the net moment's fall with pressure was within 12% of the measured one in two of them, but three times too small in YFe₂, and in 29 crystals whose d ln m/d ln V was 1 or more, another meta-GGA found no magnetic order in half, and typically differed by a factor of two in the rest."}, "notes": ["The remaining notes are on the crystal's structure and ground state.", "r²SCAN can give a metal moments that are too large, or that the real one lacks, and can choose the wrong order."], "structure": {"cell": {"a": 13.122, "c": 4.996}, "sites": [["Zr", "8h", 0.3632, 0.3632, 0], ["Zr", "8i", 0.1973, 0, 0], ["Fe", "16k", 0.1478, 0.6478, 0.25], ["Si", "4e", 0, 0, 0.2489], ["Si", "8h", 0.2103, 0.2103, 0], ["Si", "8i", 0.4098, 0, 0], ["Si", "8j", 0.201, 0.5, 0]], "relaxed_in": "r²SCAN", "starting_structure": "a measured one from the Crystallography Open Database"}, "values": {"log_moment_slope_with_log_volume": 2.84, "hydrostatic_bulk_modulus_GPa": 157}, "ground_state": {"method": "r²SCAN", "program": "dft", "energy_above_hull_meV_per_atom": 0, "magnetic_order": "antiferromagnetic"}, "notes_on_the_results": {"notes": ["With 2% less and more volume (steps of 0.02 in ln V), and the shape and atoms relaxed, in the same magnetic order, the pressure changes by +3.32 and −2.97 GPa, which is a bulk modulus of 157 GPa. Each 1% of volume changes a by 0.32% and c by 0.37%.", "The integral of the spin density's size, which is 0.56 μB per atom, changes by −5.46% when squeezed and by +5.88% when stretched, so d ln m/d ln V is 2.84."]}, "run_times": {"this_property": ["r²SCAN relaxation in a fixed cell, 5 runs (60 atoms, 108 k-points, spin-polarised): from 2.6 min (2 steps) to 3.8 min (4 steps) on 16 vCPUs (AMD EPYC), summing to 17 min."]}}